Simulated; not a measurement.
{"material": "amorphous Zr₆₅Al₃₅ oxynitride with 40% N", "family": "amorphous high-κ oxides", "design": {"base": "Zr", "second": "Al", "second_percent": 35, "third": null, "third_percent": 0, "fourth": null, "fourth_percent": 0, "nitrogen": 40}, "nominal_atomic_percent": {"Al": 13.88, "N": 24.13, "O": 36.2, "Zr": 25.79}, "method": "One cell of this glass, which learned potentials quenched from the melt and DFT then relaxed. One cell's values scatter about the glass's. Springs kept the hot anions from pairing. So fast a quench leaves more disorder than a real glass has, and the composition may really crystallise or unmix. VASP then calculated the cells in r²SCAN+rVV10 at one k-point, without spin. A cell counts as relaxed if no force is over 0.15 eV/Å. A learned potential proposes how the ions follow a strain or a field, and directions in which it slides are pinned. That can leave one cell's modulus a fifth too high. The moduli are Voigt's averages, an upper bound. Neighbours are counted within 1.32 times the cation's usual distance to its three nearest anions, and their means are over the cations. The mean bond length averages each kind of bond's median. The formation energy is from the elements' crystals and molecules, whose runs had their own cutoff and k-meshes, with no correction. The electrons' responses are plain r²SCAN's. The spectrum is of independent electrons on a finer mesh, with the empty bands raised by HSE06's shift. Tauc's line is fitted where α is 30,000 to 200,000 per cm, and no gap is given where it ends well below the cells' lowest transitions. The index is at 633 nm, from ε∞ in a finite field, with that spectrum's dispersion.", "check_against_measurements": {"summary": "Against measurements on dense films and bulk glasses of oxides and oxynitrides, this method's mean error, and its root-mean-square error in a change, were: density 1% low and 5% (45 cases); Young's modulus 18% low and 21% (29 cases); index 1% high and 3% (34 cases); dielectric constant κ 3% low and 37% (76 cases); Tauc gap 13% low and 23% (31 cases, and 1 with no value). Over amorphous materials of all sorts, they were 1% high and 2% for 50 bond lengths, and 1% high and 13% for 53 coordination numbers. No formation energy or thermal conductivity was compared.", "properties": {"density": {"bar": "met", "least_change_taken_as_resolved": "12%"}, "Young's modulus": {"bar": "missed, with an error in a change of 21% (23% among films), against a bar of 11% and 64% for predicting no change", "least_change_taken_as_resolved": "26%"}, "refractive index": {"bar": "missed, with an error in a change of 4.1% among films, against a bar of 3.5% and 19% for predicting no change", "least_change_taken_as_resolved": "7%"}, "dielectric constant κ": {"bar": "missed, with an error in a change of 37% (45% among films), against a bar of 15% and 90% for predicting no change", "least_change_taken_as_resolved": "57%"}, "Tauc gap": {"bar": "missed, with an error in a change of 23%, against a bar of 9% and 39% for predicting no change", "least_change_taken_as_resolved": "26%"}, "mean bond length": {"bar": "missed, with an error in a change of 2.7% among films, against a bar of 2% and 22% for predicting no change", "least_change_taken_as_resolved": "4%"}, "mean coordination number": {"bar": "missed, with an error in a change of 13% (15% among films), against a bar of 10% and 69% for predicting no change", "least_change_taken_as_resolved": "17%"}}}, "known_limit": "In the comparison with measurements, five of nine films with much La or Zr had a calculated κ of 1.6 to 1.8 times the measured one, though two of LaLuO₃ had a third too little. So a rise in κ that comes from adding either may not be real.", "atoms_in_the_cell": {"Al": 14, "N": 24, "O": 35, "Zr": 25}, "density_g_per_cm3": 4.797, "youngs_modulus_gpa": 165.687, "mean_coordination": 5.282, "mean_bond_length_angstrom": 2.056, "formation_energy_ev_per_atom": -2.653, "static_dielectric_constant": 20.413, "refractive_index": 2.312, "tauc_gap_ev": 3.713, "bulk_modulus_gpa": 143.016, "shear_modulus_gpa": 63.389, "electronic_dielectric_constant": 5.057, "hse06_gap_between_levels_at_gamma_ev": 3.891, "failures": [], "structure_from_the_learned_potential": {"cubic_cell_side_angstrom": 10.716, "positions_angstrom": {"Al": [[0.699, 10.287, 5.995], [3.848, 4.836, 0.543], [4.437, 7.873, 3.133], [9.134, 8.359, 7.006], [3.231, 2.022, 2.129], [1.708, 0.792, 3.88], [2.049, 8.122, 4.32], [10.646, 2.946, 5.289], [0.285, 5.081, 10.701], [4.502, 10.623, 10.342], [4.976, 2.445, 10.187], [8.714, 4.198, 3.803], [7.212, 9.391, 9.359], [10.474, 6.054, 5.482]], "N": [[8.047, 6.919, 1.398], [10.47, 8.688, 1.757], [3.731, 3.683, 9.898], [8.964, 5.937, 4.409], [10.36, 6.923, 7.079], [1.026, 1.446, 5.504], [9.218, 5.391, 10.094], [0.583, 8.098, 9.811], [0.86, 6.742, 4.227], [0.56, 6.077, 1.5], [5.793, 5.683, 6.282], [1.078, 5.261, 9.014], [9.682, 9.753, 5.888], [3.582, 7.724, 5.295], [1.763, 9.34, 7.258], [5.308, 2.537, 6.057], [9.558, 0.877, 2.717], [3.555, 6.944, 8.002], [0.196, 3.787, 3.582], [3.47, 1.409, 3.936], [8.31, 8.045, 8.698], [10.329, 0.1, 9.34], [8.464, 3.75, 2.022], [3.317, 9.31, 9.911]], "O": [[6.963, 0.14, 2.525], [8.815, 3.013, 5.174], [3.169, 6.455, 0.289], [5.947, 9.659, 10.635], [7.611, 0.09, 8.457], [1.408, 10.284, 0.553], [0.764, 3.383, 0.275], [7.549, 2.416, 7.641], [2.362, 1.416, 8.189], [8.011, 8.516, 3.571], [2.873, 3.809, 6.994], [6.911, 4.472, 4.22], [6.175, 6.22, 9.808], [5.062, 1.061, 9.064], [5.777, 2.424, 2.9], [7.03, 0.344, 5.332], [1.519, 1.524, 2.26], [4.403, 0.077, 6.337], [7.554, 7.854, 6.247], [5.226, 9.392, 3.482], [5.437, 4.92, 1.388], [10.403, 2.926, 8.336], [2.75, 7.941, 2.685], [0.133, 4.458, 6.193], [5.456, 6.493, 3.533], [8.32, 9.448, 0.256], [3.365, 4.908, 4.347], [1.486, 9.805, 4.387], [5.688, 8.647, 8.277], [3.213, 3.851, 1.998], [5.146, 7.858, 1.41], [4.202, 1.284, 0.771], [6.601, 2.85, 0.019], [9.044, 1.693, 0.286], [7.951, 5.109, 7.524]], "Zr": [[7.478, 5.14, 0.555], [10.456, 2.651, 1.902], [7.443, 1.97, 1.66], [9.059, 1.557, 8.979], [6.872, 8.823, 1.761], [9.347, 7.576, 10.393], [6.178, 0.926, 7.221], [3.791, 5.734, 6.285], [8.642, 10.379, 4.248], [1.563, 10.397, 9.101], [1.626, 5.156, 3.103], [9.906, 4.893, 8.067], [1.638, 8.213, 0.878], [1.38, 7.204, 8.231], [10.12, 10.508, 0.807], [3.22, 1.936, 6.213], [7.097, 6.714, 4.698], [3.798, 8.837, 6.998], [4.539, 7.666, 10.066], [5.411, 0.617, 4.037], [5.067, 4.397, 3.303], [6.723, 6.748, 7.914], [6.958, 3.768, 6.227], [9.802, 7.073, 2.727], [2.008, 3.393, 8.888]]}}, "structure_relaxed_by_dft": {"cubic_cell_side_angstrom": 10.715, "positions_angstrom": {"Al": [[0.694, 10.297, 6.008], [3.842, 4.82, 0.53], [4.432, 7.881, 3.203], [9.119, 8.362, 7.022], [3.207, 2.017, 2.114], [1.697, 0.793, 3.883], [2.038, 8.132, 4.309], [10.643, 2.953, 5.312], [0.311, 5.091, 10.698], [4.486, 10.605, 10.354], [4.982, 2.424, 10.17], [8.732, 4.205, 3.807], [7.201, 9.39, 9.359], [10.485, 6.066, 5.479]], "N": [[8.056, 6.928, 1.416], [10.486, 8.717, 1.79], [3.755, 3.686, 9.86], [8.978, 5.95, 4.416], [10.354, 6.929, 7.081], [1.01, 1.443, 5.5], [9.247, 5.41, 10.106], [0.589, 8.06, 9.818], [0.882, 6.731, 4.221], [0.586, 6.088, 1.504], [5.787, 5.675, 6.279], [1.075, 5.261, 9.0], [9.671, 9.762, 5.919], [3.59, 7.714, 5.251], [1.777, 9.332, 7.252], [5.297, 2.525, 6.038], [9.516, 0.906, 2.69], [3.565, 6.948, 7.966], [0.156, 3.796, 3.589], [3.46, 1.408, 3.92], [8.294, 8.049, 8.705], [10.321, 0.071, 9.33], [8.452, 3.765, 2.026], [3.293, 9.287, 9.956]], "O": [[6.958, 0.142, 2.544], [8.813, 3.029, 5.191], [3.177, 6.448, 0.291], [5.93, 9.618, 10.632], [7.607, 0.089, 8.462], [1.396, 10.3, 0.537], [0.776, 3.393, 0.268], [7.524, 2.405, 7.632], [2.339, 1.418, 8.178], [8.031, 8.516, 3.587], [2.863, 3.808, 6.962], [6.931, 4.495, 4.224], [6.188, 6.274, 9.822], [5.052, 1.023, 9.069], [5.812, 2.43, 2.927], [7.028, 0.319, 5.348], [1.492, 1.525, 2.262], [4.404, 0.079, 6.315], [7.555, 7.826, 6.258], [5.278, 9.372, 3.546], [5.437, 4.897, 1.361], [10.38, 2.923, 8.29], [2.758, 8.005, 2.681], [0.153, 4.483, 6.189], [5.453, 6.476, 3.527], [8.308, 9.456, 0.269], [3.375, 4.877, 4.327], [1.468, 9.807, 4.398], [5.675, 8.672, 8.268], [3.209, 3.841, 1.98], [5.133, 7.882, 1.454], [4.189, 1.28, 0.771], [6.611, 2.807, 0.002], [9.076, 1.718, 0.268], [7.916, 5.094, 7.582]], "Zr": [[7.491, 5.144, 0.563], [10.441, 2.667, 1.888], [7.45, 1.965, 1.659], [9.052, 1.553, 8.966], [6.867, 8.83, 1.783], [9.347, 7.575, 10.384], [6.178, 0.898, 7.223], [3.793, 5.715, 6.274], [8.655, 10.386, 4.263], [1.559, 10.395, 9.102], [1.624, 5.124, 3.113], [9.885, 4.894, 8.059], [1.658, 8.221, 0.885], [1.379, 7.199, 8.218], [10.116, 10.516, 0.811], [3.227, 1.935, 6.18], [7.116, 6.729, 4.67], [3.804, 8.828, 6.958], [4.555, 7.672, 10.115], [5.42, 0.622, 4.046], [5.09, 4.395, 3.284], [6.68, 6.753, 7.894], [6.956, 3.764, 6.225], [9.84, 7.073, 2.728], [2.022, 3.399, 8.861]]}}, "run_times": ["melt and quench on the learned potential PET-MAD-S 1.6 (with VASP's single points, to correct its pressure), 6 runs (96 to 101 atoms): 6,327 to 14,544 s each on 4 vCPUs (AMD EPYC).", "r²SCAN+rVV10 relaxation in VASP, 6 runs (96 to 101 atoms): 320 to 496 s each on 16 vCPUs (AMD EPYC, Intel Xeon).", "r²SCAN response to a field in VASP, 4 runs (98 to 101 atoms): 1,684 to 3,033 s each on 16 vCPUs (AMD EPYC).", "r²SCAN+rVV10 force constants in VASP, 4 runs (98 to 101 atoms): 504 to 937 s each on 16 vCPUs (AMD EPYC).", "r²SCAN+rVV10 elastic constants in VASP, 6 runs (96 to 101 atoms): 795 to 1,152 s each on 16 vCPUs (AMD EPYC).", "HSE06 levels in VASP, 4 runs (98 to 101 atoms): 266 to 439 s each on 16 vCPUs (AMD EPYC).", "r²SCAN optical spectrum in VASP, 4 runs (98 to 101 atoms): 682 to 1,261 s each on 16 vCPUs (AMD EPYC)."]}